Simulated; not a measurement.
{"formula": "Ca3Mg2Ag", "space_group": "Cmmm", "property": "Bader charges", "method": {"name": "r²SCAN, with Bader's analysis of the density", "program": "our DFT code", "known_error": "In our tests on over 100 crystals, our DFT code's and VASP's mean charges of an element differed by 0.01 e in the median, and by about 0.3 e at most, in perchlorates, where our DFT code's match a calculation with all the electrons."}, "notes": ["Sites are numbered by element in the order of the structure's list, and are given only where an element's atoms differ by 0.05 e or more.", "A Bader charge is not an oxidation state: in a salt it's usually smaller, and in an alloy it also counts how the atoms share the space.", "Our own script averages the atoms' charges, and gives any maximum of the density on a bond between two like atoms of a non-metal or metalloid to those atoms.", "Electrons between the atoms, as in an electride, count as an atom's unless the density has a maximum there."], "caution": "The crystal's structure or ground state is in some doubt; see the notes after the results.", "values": {"mean_charges_e": {"Ca": 1.24, "Mg": -0.95, "Ag": -1.83}, "charges_of_unlike_sites_e": {"Mg1": -1.01, "Mg2": -0.78, "Mg3": -1.0}, "mean_basin_volumes_Å3": {"Ca": 17.3, "Mg": 39.6, "Ag": 43.2}}, "structure": {"cell": {"a": 5.4, "b": 16.285, "c": 7.922}, "sites": [["Ca", "4k", 0, 0, 0.2594], ["Ca", "8n", 0, 0.3278, 0.2705], ["Mg", "2b", 0.5, 0, 0], ["Mg", "2c", 0.5, 0, 0.5], ["Mg", "4i", 0, 0.1664, 0], ["Ag", "4j", 0, 0.1546, 0.5]], "relaxed_in": "r²SCAN", "starting_structure": "a calculated one from the Alexandria database"}, "ground_state": {"method": "r²SCAN", "program": "our DFT code", "energy_above_hull_meV_per_atom": 54, "magnetic_order": "none"}, "notes_on_the_results": {"notes": ["The remaining notes are on the crystal's structure and ground state.", "Another structure of this formula, one from Alexandria in space group P4/mmm, lies 8 meV per atom below the crystal."]}, "run_times": {"this_property": ["Our DFT code, r²SCAN single point with Bader charges (12 atoms, 300 k-points): 9 s on 16 vCPUs (Intel Xeon)."]}}